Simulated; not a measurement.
{"formula": "Lu2TiO5", "space_group": "Pnma", "property": "vacancy", "of": {"defect": "Lu vacancy", "site": ["Lu", "4c", 0.1354, 0.25, 0.556], "charge": 0}, "method": {"name": "r²SCAN supercell, relaxed in a fixed cell", "program": "dft", "known_error": "In 25 pure metals the vacancy's energy was 0.3 eV from the measured one on average and up to 1.1 eV off, and five vacancies other than O's in compounds with a gap were 0.2 to 1.1 eV too low; no alloy or metallic compound was checked, and of magnetic compounds only two oxides, whose O vacancies were 0.3 and 0.9 eV too high."}, "notes": ["It is in a supercell of 96 atoms that repeats every 10.2 Å.", "In the compound the chemical potential of Lu is at most its element's, and wherever it is lower, the vacancy costs less by as much.", "Only the neutral defect was calculated, though in a crystal with a gap a charged one may cost less.", "An element's sites are numbered in the order in which the structure lists them.", "The remaining notes are on the crystal's structure and ground state.", "In a wide-gap oxide of Ti, V, Nb, Ta, Mo or W, the gap in r²SCAN is typically 0 to 15% below the measured edge of absorption, by our tests."], "caution": "Some of these results are doubtful; see the notes after them.", "values": {"formation_energy_with_its_atom_put_in_its_element_eV": 13.95, "the_same_with_no_atom_moved_eV": 15.47, "element_as": "hcp Lu (space group P6_3/mmc, ferromagnetic in r²SCAN, unlike the real metal; the moments lower that metal by about 25 meV per Lu atom)", "change_of_net_moment_muB": 1.0}, "structure": {"cell": {"a": 10.167, "b": 3.612, "c": 11.136}, "sites": [["Lu", "4c", 0.1203, 0.25, 0.2249], ["Lu", "4c", 0.1354, 0.25, 0.556], ["Ti", "4c", 0.1692, 0.25, 0.883], ["O", "4c", 0.2246, 0.25, 0.0458], ["O", "4c", 0.2504, 0.25, 0.7295], ["O", "4c", 0.2635, 0.25, 0.3856], ["O", "4c", 0.4947, 0.25, 0.106], ["O", "4c", 0.4991, 0.25, 0.6523]], "relaxed_in": "r²SCAN", "starting_structure": "a calculated one from the Materials Project"}, "ground_state": {"method": "r²SCAN", "program": "dft", "energy_above_hull_meV_per_atom": 0, "magnetic_order": "none"}, "notes_on_the_results": {"notes": ["Of the sites that DFT relaxed, the cheapest is Lu2.", "Relaxing moves the nearest atoms: 7 O by between 0.89 Å inwards and 0.46 Å outwards. That counts only the distance from the site, and the whole move is up to 1.87 Å. The distances that shorten by 0.4 Å or more, to under 3.6 Å, are 1 O–O from 2.97 to 1.35 Å, 1 Lu–O from 4.28 to 2.99 Å, 1 Lu–O from 4.76 to 3.33 Å, 1 O–Ti from 4.14 to 3.54 Å, 1 O–O from 4.02 to 2.88 Å, 1 O–O from 3.61 to 3.01 Å and 1 more, which may include new bonds.", "The crystal's gap in r²SCAN is 3.66 eV, and the vacancy leaves 1.0 empty states in it, about 1.0 eV above the valence band. Its filled levels lie up to about 0.2 eV above the valence band.", "Many real oxides, nitrides and halides trap a hole on one or two anions beside a cation's vacancy, and a functional without exact exchange tends to spread it. So such a vacancy's empty levels may lie much deeper in the gap, and nothing here shows that it is a shallow acceptor.", "A learned potential (PET-OMat) gave DFT its first guesses. It also pushed the atoms around this vacancy to look for other minima, and the lowest that it reached in that way led DFT to the form that counts. Such a search can miss a still lower one. 16 further starting structures for DFT had a new bond between two of the vacancy's anions, or one anion moved into the empty site. Those gave no clearly lower form. Also relaxed: Lu1 from a pushed guess, at the same energy (its largest move is O's 2.46 Å and its shortest new contact is O–O at 1.33 Å); Lu1 from a starting structure with bonded anions, 0.03 eV higher (its largest move is O's 1.37 Å and its shortest new contact is O–O at 1.34 Å); Lu2 from a starting structure with an anion in the empty site, 0.13 eV higher (its largest move is O's 2.12 Å and its shortest new contact is O–O at 1.34 Å); Lu2 from a starting structure with bonded anions, 0.18 eV higher; Lu1 from a starting structure with bonded anions, 0.19 eV higher; Lu2 from its first guess, 0.22 eV higher; Lu2 from a starting structure with bonded anions, 0.29 eV higher; Lu1 from a starting structure with an anion in the empty site, 0.33 eV higher; Lu2 from a starting structure with bonded anions, 0.39 eV higher; Lu1 from a starting structure with bonded anions, 0.41 eV higher; Lu1 from its first guess, 0.46 eV higher; Lu1 from a starting structure with bonded anions, 0.85 eV higher.", "The remaining notes are on the crystal's structure and ground state.", "Only estimates put some other structures of this formula higher, so one may still be lower. They rest partly on a stored DFT result in the DFT code's r²SCAN+rVV10, shifted by a fit to the scale of the DFT code's r²SCAN, and partly on a structure that a learned potential relaxed, and DFT didn't."]}, "run_times": {"this_property": ["The learned potential PET-OMat, relaxations of a supercell with a vacancy (95 atoms, 2 defect positions): 2.8 min on 16 vCPUs (AMD EPYC).", "r²SCAN relaxation in a fixed cell, 45 runs (4 k-points): from 33 s (95 atoms, 5 steps) to 3.6 min (95 atoms, spin-polarised, 11 steps) on 16 vCPUs (AMD EPYC), summing to 79 min.", "r²SCAN single point, 55 runs: from 15 s (32 atoms, 81 k-points) to 5.2 min (95 atoms, 3×3×3 k-mesh, spin-polarised) on 16 vCPUs (AMD EPYC), summing to 62 min.", "r²SCAN single point (32 atoms, 12 k-points): 17 s on 4 vCPUs (AMD EPYC).", "Together these used 38 vCPU-hours.", "Its runs, timed or not, include those on the perfect crystal, but not any shared ones behind its element's energy."]}}